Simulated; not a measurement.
{"formula": "HoRu2SiC", "space_group": "Cmcm", "property": "orbital make-up of the electronic states", "method": {"name": "r²SCAN, with Löwdin's projections of the states", "program": "our DFT code", "known_error": "In our tests on 61 crystals, our DFT code and VASP agreed within 0.05 eV on a centre and 1 point on a share nine times in ten, but another choice of orbitals often changes a share by 10 to 60% of itself, and typically moves a centre by 0.1 eV, or by 0.3 for an early metal's d and 0.7 for a metal's p."}, "notes": ["Our DFT code projects the states on free atoms' orbitals, made orthogonal by Löwdin's method, and our own script averages over energy, so counts and shares are approximate.", "A shell's centre is the mean energy of the middle 80% of its filled states, over all its element's atoms, and its marks are the means around their 10% and 90% points. Its count includes its share of the bonds, so a formally empty shell has one too.", "Energies are from the Fermi level, and states are counted down to −12 eV, or −17 for Ho 5d, Si 3p and C 2p. A shell may have gaps between its marks, so its centre is a mean and needn't be a level. Weight in a distant band can pull a mark far out, and the centre too.", "Densities of states are of both spins, and are converged to about 5%, except beside narrow peaks and in dips. Those at the Fermi level are averaged over about 0.1 eV, so beside a steep edge they take in its tail.", "The rest of the states lies in shells that aren't named, such as most elements' outer s, or in no orbital, as between the atoms. Most metals' empty p shells aren't projected on, so their neighbours' counts and shares take in part of that weight.", "The d shell of Ho is wide enough to take in part of the neighbours' states, so its weight in the filled states and at the Fermi level can be too high.", "The remaining notes are on the crystal's structure and ground state.", "Ho is calculated as trivalent, with its 4f electrons held in the core, so their moment and levels are left out. Its PAW file is pslibrary's, regenerated with an added f projector that was set by agreement with VASP."], "values": {"filled_shells": {"Ho 5d": {"electrons_per_atom": 2.0, "centre_eV": null, "lower_mark_eV": null, "upper_mark_eV": -0.4}, "Ru 4d": {"electrons_per_atom": 7.3, "centre_eV": -3.07, "lower_mark_eV": -5.9, "upper_mark_eV": -0.6}, "Si 3p": {"electrons_per_atom": 2.8, "centre_eV": -3.78, "lower_mark_eV": -5.6, "upper_mark_eV": -1.1}, "C 2p": {"electrons_per_atom": 3.0, "centre_eV": -4.43, "lower_mark_eV": -5.7, "upper_mark_eV": -1.8}}, "states_at_the_fermi_level_per_eV_per_atom": 0.44, "mean_states_per_eV_per_atom_in_ranges_from_the_fermi_level": {"−1.5 to 0 eV": 0.67, "−0.3 to 0 eV": 0.53, "0 to 0.3 eV": 0.45, "0 to 1.5 eV": 0.33}, "shares_at_the_fermi_level_percent": {"Ru 4d": 61, "Ho 5d": 18, "Si 3p": 7, "C 2p": 6, "the rest": 8}, "states_at_the_fermi_level_per_eV_per_atom_of_its_element": {"Ho 5d": 0.39, "Ru 4d": 0.66, "Si 3p": 0.16, "C 2p": 0.14}}, "structure": {"cell": {"a": 3.772, "b": 11.056, "c": 7.097}, "sites": [["Ho", "4c", 0, 0.4524, 0.25], ["Ru", "8f", 0, 0.1637, 0.0565], ["Si", "4c", 0, 0.7309, 0.25], ["C", "4a", 0, 0, 0]], "relaxed_in": "r²SCAN", "starting_structure": "a calculated one from the Materials Project"}, "ground_state": {"method": "r²SCAN", "program": "our DFT code", "energy_above_hull_meV_per_atom": 0, "magnetic_order_without_4f_moments": "none"}, "notes_on_the_results": {"notes": ["Part of Ho 5d lies far down, among the s bands, which pull its lower mark down to −9.2 eV, and can pull its centre too, which comes out at −3.18 eV, so neither is given as a value.", "Within 1.5 eV of the Fermi level the density of states, per eV and atom and averaged over about 0.1 eV, is highest (1.03) at −0.45 eV. It stays above half of that from −0.68 to −0.12 eV. Within 1.5 eV of the Fermi level it is lowest (0.24) at +0.90 eV."]}, "run_times": {"this_property": ["Our DFT code, r²SCAN single point with density of states (10 atoms, 500 k-points, 3,240-point k-mesh for the density of states): 40 s on 16 vCPUs (AMD EPYC)."]}}